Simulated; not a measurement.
{"material": "amorphous B₄₈C₃₇H₁₅ at 2.484 g/cm³", "nominal_atomic_percent": {"B": 48.0, "C": 37.0, "H": 15.0}, "how_its_cells_were_made": "Learned potentials (NEPs) cooled 6 melts of about 113 atoms (starting temperature 3400 to 3800 K) at 120 to 510 K/ps, at the stated density. Of several coolings of each, the amorphous one of lowest energy was annealed by the learned potential PET-MAD. The amorphous ones were 6 from NEP89. VASP, in r²SCAN+rVV10 without spin, then relaxed each glass's atoms at 0 K. Springs hindered gas molecules from forming while it was hot. The density is an input. So fast a quench leaves far more dangling bonds than a real film has, and the composition may really crystallise or unmix.", "cell": "Number 3 of 6. One cell's values scatter about the glass's.", "atoms_in_the_cell": {"B": 55, "C": 42, "H": 17}, "structure": {"method": "A learned potential's quench, last relaxed in r²SCAN+rVV10 by our DFT code.", "cubic_cell_side_angstrom": 9.07, "positions_angstrom": {"B": [[4.8, 7.78, 1.11], [7.72, 1.91, 8.82], [6.61, 1.59, 6.19], [3.93, 1.01, 2.13], [0.41, 4.62, 5.94], [5.23, 7.06, 4.82], [1.82, 5.19, 9.06], [6.82, 3.77, 2.47], [6.38, 3.95, 0.33], [4.9, 6.77, 7.36], [3.2, 5.28, 4.18], [0.06, 5.75, 3.04], [1.57, 0.05, 2.77], [8.67, 4.17, 8.29], [4.27, 2.36, 3.41], [8.88, 0.59, 0.57], [8.46, 1.83, 4.35], [8.26, 6.47, 4.45], [6.47, 8.58, 3.14], [6.44, 8.19, 8.93], [7.72, 4.1, 5.6], [3.99, 1.42, 5.23], [7.17, 0.55, 0.75], [5.47, 1.29, 2.87], [4.55, 0.15, 7.43], [7.76, 0.33, 6.32], [4.38, 4.0, 5.43], [6.09, 9.01, 6.13], [8.96, 4.1, 4.23], [7.76, 8.19, 4.4], [8.18, 7.34, 2.88], [7.49, 2.08, 2.78], [8.85, 9.06, 7.65], [1.97, 2.94, 4.89], [2.6, 8.08, 0.83], [8.21, 8.22, 9.03], [3.58, 0.78, 8.67], [2.69, 4.68, 6.7], [1.89, 2.55, 7.37], [0.14, 2.16, 2.7], [8.34, 3.33, 1.74], [6.07, 2.87, 3.7], [6.04, 3.9, 5.13], [1.74, 6.26, 2.45], [5.71, 4.63, 3.55], [3.42, 8.07, 5.96], [2.59, 8.62, 7.45], [3.82, 3.57, 8.43], [7.2, 5.67, 3.14], [6.32, 6.79, 0.82], [6.79, 5.43, 4.78], [7.41, 6.08, 7.16], [7.43, 7.83, 7.4], [0.48, 1.63, 7.25], [4.65, 1.89, 7.81]], "C": [[4.33, 5.33, 3.09], [1.94, 0.15, 4.32], [2.47, 7.37, 8.5], [0.35, 7.09, 1.9], [3.68, 6.32, 8.43], [7.91, 3.37, 0.24], [3.82, 9.04, 1.0], [8.33, 4.82, 6.96], [4.57, 6.82, 3.43], [5.34, 3.1, 8.55], [5.46, 7.53, 2.49], [3.52, 2.83, 4.79], [1.71, 7.76, 2.04], [1.15, 6.56, 8.55], [0.55, 5.64, 4.67], [1.62, 3.62, 6.27], [8.3, 4.49, 2.74], [0.71, 2.74, 4.04], [9.07, 6.9, 0.45], [1.85, 6.04, 4.02], [6.22, 8.24, 4.76], [0.59, 0.89, 1.92], [3.09, 4.94, 8.14], [6.78, 6.87, 2.27], [0.88, 8.93, 5.37], [5.97, 5.68, 7.64], [8.04, 1.54, 7.34], [3.6, 5.34, 5.7], [3.26, 2.36, 2.23], [5.06, 1.29, 6.37], [3.19, 0.13, 4.91], [6.73, 0.81, 2.24], [8.57, 0.32, 4.98], [2.3, 5.15, 1.52], [5.71, 8.15, 7.57], [6.0, 5.5, 0.07], [4.15, 6.73, 5.97], [3.85, 5.2, 1.63], [4.49, 6.19, 0.62], [7.04, 2.59, 5.09], [1.22, 0.25, 6.85], [3.08, 2.22, 8.21]], "H": [[3.41, 2.7, 1.21], [8.37, 6.06, 0.38], [5.92, 3.81, 1.6], [3.64, 7.4, 3.41], [2.26, 2.6, 2.55], [2.0, 4.21, 1.96], [0.94, 2.23, 8.28], [5.87, 3.46, 7.66], [2.16, 6.98, 4.47], [4.19, 4.22, 1.3], [0.86, 4.23, 8.71], [6.48, 1.27, 9.03], [0.85, 7.82, 5.43], [8.91, 0.18, 2.38], [5.64, 4.79, 7.14], [6.08, 6.13, 5.46], [0.73, 6.47, 7.55]]}}, "density": {"method": "It's an input.", "g_per_cm3": 2.48}, "pressure": {"method": "The static pressure at that density, in r²SCAN+rVV10 by our DFT code.", "known_error": "It was within 1.5 GPa of VASP's in 19 films. It depends on the quench, and isn't a prediction of a deposited film's stress.", "caution": "Some of these results are doubtful; see the notes after them.", "gpa": 10.6, "notes_on_the_results": {"caution": ["At this density the quenched network is strongly compressed, so the values below aren't those of a film that is free of stress."]}}, "thermal_conductivity": {"method": "Calculated by the harmonic theory of Allen and Feldman, in r²SCAN+rVV10 without spin, by our plane-wave PAW DFT code. That relaxed the cell's atoms again at its volume, to 0.003 eV/Å, and found its force constants by perturbation theory, at 500 eV and the k-point (¼, ¼, ¼). They were interpolated to 4×4×4 wavevectors. The long-ranged forces of the Born charges are left out in this cell, where the filled and empty levels at that k-point, which may be a defect's, lie within 0.5 eV, and the levels there are smeared by 0.05 eV. A mode's diffusivity sums its couplings to the others by the heat flux, and we gave that sum's delta function a Gaussian's standard deviation of 2.3 meV, which is four spacings of the lower half of the modes. The modes have Bose–Einstein statistics, and the structure is frozen at every temperature. Anharmonicity, the long free paths of sound waves, any electrons' heat and a film's interfaces are left out.", "known_error": "It failed its check, and can read far too low. For 17 films of silicon nitride, silicon and carbon at room temperature, it gave a median 0.7 of the measured value, and 0.4 to 1.0 for eight in ten. It told them apart no better than one constant does. Hydrogenated silicon came out at a third of the measured value, and a bulk diamond-like carbon at under a tenth. Three carbon films read 0.8 to 1.5 at room temperature, and 0.4 to 0.9 at 100 K.", "cautions": ["Some of these results are doubtful; see the notes after them."], "at_300_k_w_per_m_k": 1.72, "along_x_y_and_z_at_300_k_w_per_m_k": [1.73, 1.69, 1.72], "by_temperature_w_per_m_k": {"100 K": 0.467, "150 K": 0.845, "200 K": 1.19, "250 K": 1.48, "300 K": 1.72, "400 K": 2.04, "500 K": 2.25, "600 K": 2.38}, "notes_on_the_results": {"cautions": ["In this cell, halving or doubling the Gaussian changes the value at 300 K by 11%.", "In this cell, halving or doubling the Gaussian changes the value at 100 K by 32%."]}}, "run_times": ["r²SCAN+rVV10 relaxation, perturbation theory and Allen–Feldman sums in our DFT code (114 atoms): 322 s on 16 vCPUs (AMD EPYC)."]}